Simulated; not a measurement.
{"material": "amorphous Si₉₂Zr₈ oxide", "nominal_atomic_percent": {"O": 66.67, "Si": 30.67, "Zr": 2.67}, "how_its_cells_were_made": "The learned potential PET-MAD-S 1.6 cooled 6 melts of about 100 atoms (starting temperature 4200 to 4500 K) at 92 to 99 K/ps, with its pressure corrected to DFT's, to 45% of their starting temperature, and then to 300 K in a few ps. VASP, in r²SCAN+rVV10 without spin, then relaxed each glass's atoms and volume at 0 K. Springs kept the hot anions from pairing. So fast a quench leaves more disorder than a real glass has, and the composition may really crystallise or unmix.", "cell": "Number 3 of 6. One cell's values scatter about the glass's.", "atoms_in_the_cell": {"O": 66, "Si": 30, "Zr": 3}, "structure": {"method": "A learned potential's quench, last relaxed in r²SCAN+rVV10 by our DFT code.", "cubic_cell_side_angstrom": 11.22, "positions_angstrom": {"O": [[1.39, 1.55, 6.23], [6.14, 8.73, 0.53], [0.95, 6.35, 1.25], [10.98, 11.03, 0.72], [10.16, 4.7, 5.57], [2.73, 7.21, 2.77], [10.12, 4.8, 1.06], [2.21, 5.15, 8.26], [8.57, 8.75, 9.89], [1.16, 9.54, 10.39], [5.89, 5.95, 4.9], [1.46, 4.39, 5.38], [4.3, 6.71, 9.33], [9.9, 2.18, 4.55], [6.61, 3.32, 7.66], [2.23, 4.66, 2.86], [0.43, 6.76, 6.47], [4.08, 2.48, 7.85], [6.07, 7.29, 2.64], [2.98, 4.92, 10.76], [7.47, 8.01, 4.83], [9.17, 9.15, 1.22], [5.18, 4.28, 9.56], [3.61, 8.62, 0.58], [4.03, 4.0, 4.72], [8.5, 0.11, 11.22], [9.04, 2.69, 6.97], [7.85, 3.72, 4.85], [8.4, 3.36, 2.26], [2.83, 11.12, 4.75], [2.26, 2.3, 3.89], [5.42, 10.78, 4.87], [4.99, 9.22, 9.5], [6.81, 1.32, 3.66], [2.29, 8.34, 8.33], [4.32, 0.61, 2.63], [0.42, 5.1, 10.18], [0.43, 0.49, 3.85], [7.85, 6.91, 0.6], [4.74, 11.0, 0.2], [4.71, 4.99, 7.05], [6.99, 1.09, 6.43], [1.63, 2.89, 9.41], [8.02, 5.83, 3.4], [3.29, 6.39, 5.46], [10.25, 7.15, 10.99], [6.8, 7.31, 8.76], [3.93, 9.38, 3.11], [6.83, 2.03, 0.28], [6.08, 4.04, 2.81], [9.32, 2.6, 11.07], [9.41, 7.22, 7.89], [9.33, 0.29, 2.59], [8.07, 10.52, 4.97], [10.79, 2.41, 2.1], [0.42, 6.26, 3.88], [4.22, 2.3, 0.92], [9.88, 8.63, 5.71], [2.27, 0.36, 0.66], [7.9, 1.49, 9.03], [4.73, 7.89, 7.17], [11.22, 9.14, 7.91], [1.94, 11.02, 8.46], [1.52, 9.38, 1.83], [7.85, 9.19, 7.26], [5.34, 6.07, 0.39]], "Si": [[1.68, 1.04, 4.72], [9.69, 3.28, 1.27], [3.76, 0.79, 1.03], [9.28, 3.33, 5.5], [8.11, 1.58, 10.65], [4.46, 5.46, 10.39], [2.94, 8.63, 2.08], [5.11, 3.73, 8.04], [5.29, 7.87, 8.64], [7.63, 2.09, 7.54], [1.82, 4.48, 9.66], [1.35, 9.54, 8.77], [0.3, 5.53, 5.33], [10.39, 1.33, 3.26], [9.46, 10.74, 1.15], [6.84, 0.38, 4.96], [1.19, 10.35, 0.56], [4.15, 10.76, 3.89], [6.32, 7.2, 1.05], [6.86, 6.83, 3.96], [4.85, 9.42, 11.1], [8.93, 8.02, 0.08], [7.59, 4.27, 3.35], [1.56, 6.12, 2.7], [4.53, 5.36, 5.45], [11.04, 5.84, 0.24], [2.49, 3.85, 4.22], [8.18, 8.12, 8.46], [10.59, 7.94, 7.0], [8.31, 9.1, 5.68]], "Zr": [[3.0, 6.78, 7.41], [5.95, 2.24, 2.04], [2.27, 1.68, 8.0]]}}, "density": {"method": "The volume that VASP's r²SCAN+rVV10 gave after the learned potential's quench.", "known_error": "It was 4% from the measured density (root mean square) in 45 oxide glasses and dense films.", "g_per_cm3": 2.55}, "thermal_conductivity": {"method": "Calculated by the harmonic theory of Allen and Feldman, in r²SCAN+rVV10 without spin, by our plane-wave PAW DFT code. That relaxed the cell's atoms again at its volume, to 0.003 eV/Å, and found its force constants by perturbation theory, at 500 eV and Γ. They were interpolated to 4×4×4 wavevectors, with the long-ranged forces of the Born charges. A mode's diffusivity sums its couplings to the others by the heat flux, and we gave that sum's delta function a Gaussian's standard deviation of 1.5 meV, which is four spacings of the lower half of the modes. The modes have Bose–Einstein statistics, and the structure is frozen at every temperature. Anharmonicity, the long free paths of sound waves, any electrons' heat and a film's interfaces are left out.", "known_error": "It usually reads low, and it failed its check on films. For about 55 bulk oxide glasses at room temperature, it gave a median 0.8 of the measured value, and 0.65 to 1.1 for eight in ten. About a quarter of those were measured as diffusivities, which we multiplied by our own heat capacities. For 19 oxide and nitride films the median was 0.8 too, but that range was 0.5 to 1.6, and it predicted the changes between one laboratory's films no better than assuming none. In–Zn and In–Ga–Zn oxides read 0.45 to 0.75, and no oxide of Hf or Zr could be checked. Other temperatures are nearly unchecked, and the cold values can be much lower still, as Si₃N₄'s was at 100 K.", "at_300_k_w_per_m_k": 0.882, "along_x_y_and_z_at_300_k_w_per_m_k": [0.856, 0.846, 0.943], "by_temperature_w_per_m_k": {"100 K": 0.446, "150 K": 0.615, "200 K": 0.732, "250 K": 0.817, "300 K": 0.882, "400 K": 0.973, "500 K": 1.03, "600 K": 1.07}}, "dielectric_response": {"method": "Perturbation theory in r²SCAN+rVV10 by our DFT code, on a shifted 2×2×2 mesh, with the ions' part from the harmonic modes at Γ. One soft mode can dominate that part in a cell.", "known_error": "These weren't themselves checked against measurements. In 356 oxide cells both constants were a median 2% above those of a method in VASP, whose static constant erred by about 25% against measured oxides. That one was 1.6 to 1.8 times too high for five of nine films with much La or Zr, and only 0.4 to 0.6 of the four highest measured constants, those of Nb₂O₅, SrTa₂O₆, LaLuO₃ and a bismuth borate.", "electronic_dielectric_constant": 2.35, "static_dielectric_constant": 4.45, "mean_born_charges_e": {"O": -1.67, "Si": 3.27, "Zr": 4.12}}, "run_times": ["r²SCAN+rVV10 relaxation, perturbation theory with a field and Allen–Feldman sums in our DFT code (99 atoms): 485 s on 16 vCPUs (AMD EPYC)."]}